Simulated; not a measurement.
{"formula": "HfTi3C2As2", "space_group": "P3m1", "property": "relaxed structure and formation energy", "method": {"name": "r²SCAN", "program": "dft", "known_error": "On compounds other than oxides and halides in our tests, it missed measured formation enthalpies by 0.06 eV per atom and volumes by 1.6% on average. Its competing phases and elements may have used any of our builds. Put on one zero, their energies agreed within 0.13 meV per atom in nine of ten, but about one magnetic run in fifty ended in another state."}, "notes": ["A learned potential took the relaxation's first steps, and DFT finished it. No distortion of lower symmetry was looked for, except any that an order of spins or orbitals brings, so the crystal may be unstable against one.", "The values with spin–orbit coupling rest on a further run, with no atom moved. All the others leave it out.", "The hull is built from a list of measured and predicted phases of these elements, in the same method. Most of those were relaxed by a learned potential and then loosely by DFT, which in a few left the potential's cell as it was.", "In our tests the cohesive energies of 22 transition metals missed by 0.4 eV per atom on average, and a compound carries its elements' errors in proportion.", "The states at the Fermi level are averaged over about 0.1 eV.", "A label such as Ti1 counts that element's sites, in the structure's order.", "Our list of phases has no other structure of this formula, so none was compared."], "structure": {"cell": {"a": 3.278, "c": 11.977}, "sites": [["Hf", "1a", 0, 0, 0], ["Ti", "1a", 0, 0, 0.3129], ["Ti", "1b", "1/3", "2/3", 0.5011], ["Ti", "1b", "1/3", "2/3", 0.8006], ["C", "1c", "2/3", "1/3", 0.4067], ["C", "1c", "2/3", "1/3", 0.8954], ["As", "1a", 0, 0, 0.6507], ["As", "1b", "1/3", "2/3", 0.1641]], "relaxed_in": "r²SCAN", "before_relaxation": {"source": "a calculated one from the Open Quantum Materials Database", "space_group": "P3m1", "cell": {"a": 3.252, "c": 12.204}, "sites": [["Hf", "1a", 0, 0, 0], ["Ti", "1a", 0, 0, 0.3175], ["Ti", "1b", "1/3", "2/3", 0.5011], ["Ti", "1b", "1/3", "2/3", 0.8041], ["C", "1c", "2/3", "1/3", 0.4091], ["C", "1c", "2/3", "1/3", 0.8966], ["As", "1a", 0, 0, 0.6524], ["As", "1b", "1/3", "2/3", 0.1665]]}}, "values": {"formation_energy_eV_per_atom": -1.011, "energy_above_hull_meV_per_atom": 39, "cohesive_energy_eV_per_atom": 6.18, "band_gap_eV": 0.0, "states_at_fermi_level_per_eV_per_atom": 0.68, "unenhanced_sommerfeld_coefficient_mJ_per_K2_per_mol_of_atoms": 1.59, "density_g_per_cm3": 7.39, "volume_Å3_per_atom": 13.93, "magnetic_order": "none", "formation_energy_with_spin_orbit_eV_per_atom": -1.011, "band_gap_with_spin_orbit_eV": 0.0, "states_at_fermi_level_with_spin_orbit_per_eV_per_atom": 0.67, "dimensions_of_bonding": 3, "is_polar": true, "nearest_neighbours_Å": {"Ti–C": 2.2, "Hf–C": 2.27, "Ti–As": 2.6}, "neighbours": {"Hf": "3 C at 2.27 Å, 3 As at 2.73 Å, 3 Ti at 3.05 Å and 6 Hf at 3.28 Å [HfC₃As₃ octahedron, angles 74 to 96°]", "Ti1 and Ti2": "3 C at 2.20 Å, 3 As at 2.60 to 2.61 Å and 9 Ti at 2.94 to 3.28 Å [TiC₃As₃ octahedron, angles 78 to 96°]", "Ti3": "3 C at 2.21 Å, 3 As at 2.61 Å, 3 Hf at 3.05 Å and 6 Ti at 3.28 Å [TiC₃As₃ octahedron, angles 78 to 96°]", "C1": "6 Ti at 2.20 Å", "C2": "3 Ti at 2.21 Å and 3 Hf at 2.27 Å", "As1": "6 Ti at 2.61 Å", "As2": "3 Ti at 2.60 Å and 3 Hf at 2.73 Å"}, "lowest_mixture_of_other_formulas": [{"formula": "Ti3C2As", "space_group": "P6_3/mmc", "share_of_atoms": 0.5, "formation_energy_eV_per_atom": -1.012, "structure_is_from": "OQMD"}, {"formula": "TiAs", "space_group": "P6_3/mmc", "share_of_atoms": 0.25, "formation_energy_eV_per_atom": -1.06, "structure_is_from": "the Materials Project"}, {"formula": "Hf3C2As", "space_group": "P6_3/mmc", "share_of_atoms": 0.25, "formation_energy_eV_per_atom": -1.114, "structure_is_from": "OQMD"}], "energy_above_that_mixture_meV_per_atom": 39}, "notes_on_the_results": {"notes": ["Through its 3 C and 3 As, Hf shares a face with 1 Ti, edges with 6 Hf and 3 Ti, and corners with 9 Ti. Through its 3 C and 3 As, Ti1 shares a face with 1 Hf, edges with 9 Ti, and corners with 6 Hf and 3 Ti (Ti–C–Ti 180°). Through its 3 C and 3 As, Ti2 shares a face with 1 Ti, edges with 9 Ti, and corners with 9 Ti (Ti–C/As–Ti 137 to 180°). Through its 3 C and 3 As, Ti3 shares a face with 1 Ti, edges with 3 Hf and 6 Ti, and corners with 3 Hf and 6 Ti (Ti–As–Ti 137°).", "The formation energy is relative to hcp Hf, ω-Ti (lower in r²SCAN than its usual form), graphite and black As (not its usual form).", "No lower state came from starting with parallel or opposed spins."]}, "run_times": {"relaxation_and_ground_state": ["The learned potential PET-MAD, first guess at the structure, which DFT may not use (8 atoms): 12 s on 4 vCPUs (AMD EPYC).", "r²SCAN single point, 10 runs (8 atoms): from 7 s (324 k-points, light settings) to 24 s (972 k-points) on 4 vCPUs (AMD EPYC), summing to 2.3 min.", "r²SCAN single point, 2 runs (16 atoms, spin-polarised, light settings): 21 s (162 k-points) and 29 s (288 k-points) on 16 vCPUs (AMD EPYC).", "r²SCAN relaxation (8 atoms, 450 k-points, 5 steps): 9 s on 16 vCPUs (AMD EPYC).", "r²SCAN single point with band energies (8 atoms, 576 k-points, bands at 230 k-points): 12 s on 16 vCPUs (AMD EPYC).", "r²SCAN single point with density of states (8 atoms, 225 k-points, 1,800-point k-mesh for the density of states): 12 s on 4 vCPUs (AMD EPYC).", "r²SCAN+SOC single point with density of states (8 atoms, 225 k-points, 1,800-point k-mesh for the density of states): 21 s on 16 vCPUs (AMD EPYC).", "Together these used 35 vCPU-minutes."]}}